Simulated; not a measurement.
{"formula": "KNbO3", "space_group": "Pm-3m", "property": "the elastic constants, and the bulk, shear and Young's moduli", "method": {"name": "small strains, starting from the crystal as relaxed in SCAN", "program": "VASP 6.6.1", "run_in": "SCAN", "as_run": ["VASP strained the relaxed crystal, in SCAN."], "in_general": "The cell is strained slightly along each independent direction, its atoms are relaxed, and the elastic constants are read from the stresses, in the ground state's own method and magnetic order. The moduli are Hill's means for a dense polycrystal at 0 K. They say how a perfect crystal gives at first, and nothing of when it yields or breaks. Our DFT code, VASP or ABINIT gives the forces and stresses, and our own scripts fit the constants to them. Outside our DFT code they also relax the atoms, and they correct VASP's stress for its cutoff."}, "notes": ["VASP strained the relaxed crystal, in SCAN."], "values": {"bulk_modulus_in_GPa": 197, "shear_modulus_in_GPa": 126, "Young's_modulus_in_GPa": 311}, "structure": {"cell": {"a": 3.99}, "sites": [["K", "1a", 0, 0, 0], ["Nb", "1b", 0.5, 0.5, 0.5], ["O", "3c", 0, 0.5, 0.5]], "relaxed_in": "SCAN", "starting_structure": "a calculated one from the Materials Project"}, "notes_on_the_results": {"notes": ["Elastic constants in GPa (atoms relaxed under strains of about 1%): C₁₁ = 427, C₁₂ = 82.1, C₄₄ = 101.", "A polycrystal, by Hill's mean: bulk modulus 197 GPa, shear modulus 126 GPa, Young's modulus 311 GPa, Poisson's ratio 0.24."]}, "run_times": {"this_calculation": ["The learned potential PET-OMat, finite-difference Hessian to precondition DFT's relaxation, 2 runs (5 atoms): 1 s each on 4 vCPUs (AMD EPYC).", "VASP, SCAN relaxation in a fixed cell for the elastic constants, 2 runs (5 atoms, 250 k-points, 1 step): 57 to 59 s each on 4 vCPUs (AMD EPYC).", "Together these used 7.9 vCPU-minutes."]}}